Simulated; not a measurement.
{"formula": "SrNi2P3", "space_group": "P2_1/c", "property": "refractive index and optical absorption", "method": {"name": "r²SCAN by independent particles, moved to HSE06's gap, without excitons, local fields, phonons or spin–orbit coupling", "program": "dft"}, "notes": ["The onsets share the error of HSE06's gap. In our tests on eight compounds of Cr, Fe, Co or Ni without moments, HSE06's gap was always wider than the measured one, by 0.5 to 2.3 eV, about as much as it lay above plain r²SCAN's.", "Coordinates of k are in the reciprocal axes of the conventional cell."], "caution": "Some of these results are doubtful; see the notes after them.", "values": {"refractive_index_at_long_wavelengths": 4.92, "electronic_permittivity": 24.2, "refractive_index_at_589_nm": 2.93, "refractive_index_at_589_nm_by_polarisation": {"at 21° from c": 2.32, "at 38° from a": 3.08, "along b": 3.34}, "birefringence_at_long_wavelengths": 0.833, "birefringence_at_589_nm": 1.027, "abbe_number": null, "onset_of_direct_absorption_at_1_per_μm_eV": 0.51, "onset_above_band_gap_eV": 0.12, "onset_of_direct_absorption_at_10_per_μm_eV": 0.73, "direct_absorption_at_589_nm_per_μm": 42, "efficiency_of_an_ideal_solar_cell_0.5_μm_thick_by_direct_absorption_percent": 9.1}, "structure": {"cell": {"a": 8.059, "b": 5.467, "c": 10.714, "beta": 107.16}, "sites": [["Sr", "4e", 0.2438, 0.055, 0.3508], ["Ni", "2a", 0, 0, 0], ["Ni", "2b", 0.5, 0, 0], ["Ni", "4e", 0.3366, 0.5272, 0.1645], ["P", "4e", 0.0787, 0.1262, 0.5746], ["P", "4e", 0.2726, 0.6146, 0.5733], ["P", "4e", 0.4592, 0.1745, 0.1724]], "relaxed_in": "r²SCAN", "starting_structure": "a guess, made by putting other elements into a known structure and scaling its cell"}, "ground_state": {"method": "r²SCAN", "program": "dft", "energy_above_hull_meV_per_atom": 42, "magnetic_order": "none"}, "notes_on_the_results": {"notes": ["The shift to HSE06's gap, of 0.31 eV, is probably set by d or f levels. It would then be false for the other transitions, and this spectrum far from the real one.", "Every transition is moved up by 0.31 eV, which makes the least direct gap 0.49 eV, as in HSE06. The band gap in HSE06 is 0.39 eV, and without phonons nothing is absorbed between the two.", "The transition across r²SCAN's least direct gap, at a point near k = (0, 0.4, 0), is forbidden or nearly so: its Kane energy 2|p|²/m is under 0.01 eV. The first transition at that point whose mean Kane energy is 1 eV or more lies 1.60 eV higher.", "Some polarisation reaches 1 per μm at 0.49 eV, and at 0.61 eV all of them do, a spread of 0.11 eV. The first polarisation lies along c and the last along b, 90° apart.", "Up to 7 eV, the mean ε₂, smoothed by 0.1 eV, has peaks of 21 at 1.2 eV and 13 at 2.5 eV.", "Light of 589 nm lies above the direct gap, so the index there is the real part of a complex one, which we haven't tested and which can change fast with the wavelength. The mean index doesn't rise from 656 nm to 486, where it is 3.40 and 3.14, so it has no Abbe number.", "Sunlight (AM1.5G) offers 67.0 mA/cm² above the band gap of 0.39 eV, of which a film 500 nm thick on a mirror, with no reflection at its front, absorbs 66.1 by direct transitions. With only the radiative loss of a perfect absorber with that gap, a film's efficiency would be 9.1%. That is as uncertain as the absorption near the edge.", "The shift exceeds the gap that it corrects, so the strength of the absorption near the edge is uncertain.", "The remaining notes are on the crystal's structure and ground state.", "In r²SCAN, a gap as narrow as this crystal's is often half the real one, or less."], "on_the_method": {"known_error": "In our test on pyrite, in which so large a shift was set by d levels, this method put the edge of absorption over 1 eV too high."}}, "run_times": {"this_property": ["HSE06 single point with band energies, 3 runs (24 atoms, 36 k-points): from 72 s to 88 s (both of those: bands at 9 k-points) on 32 vCPUs (Intel Xeon), summing to 3.9 min.", "r²SCAN single point with independent-particle optics (24 atoms, 80 k-points, 270 bands, k·p interpolation between the k-points): 1.7 min on 16 vCPUs (Intel Xeon).", "r²SCAN single point with independent-particle optics (24 atoms, 80 k-points, 1 k-point for the optics, 89 empty bands): 67 s on 16 vCPUs (Intel Xeon).", "Together these used 2.8 vCPU-hours."]}}